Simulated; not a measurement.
{"formula": "Ba2SiTe5", "space_group": "Cm", "property": "relaxed structure and formation energy", "method": {"name": "r²SCAN+rVV10", "program": "dft"}, "notes": ["A learned potential took the relaxation's first steps, and DFT finished it. No distortion of lower symmetry was looked for, except any that an order of spins or orbitals brings, so the crystal may be unstable against one.", "The values with spin–orbit coupling rest on a further run, with no atom moved. All the others leave it out.", "The hull is built from a list of measured and predicted phases of these elements, in the same method. Most of those were relaxed by a learned potential and then loosely by DFT, which in a few left the potential's cell as it was.", "A label such as Te1 counts that element's sites, in the structure's order.", "The formation energy is relative to bcc Ba, diamond Si and trigonal Te."], "caution": "Some of these results are doubtful; see the notes after them.", "values": {"formation_energy_eV_per_atom": -1.056, "energy_above_hull_meV_per_atom": 79, "cohesive_energy_eV_per_atom": 3.78, "band_gap_eV": 0.4, "gap_is_direct": false, "least_direct_gap_eV": 0.52, "density_g_per_cm3": 5.07, "volume_Å3_per_atom": 38.52, "magnetic_order": "none", "formation_energy_with_spin_orbit_eV_per_atom": -1.051, "band_gap_with_spin_orbit_eV": 0.35, "least_direct_gap_with_spin_orbit_eV": 0.53, "dimensions_of_bonding": 3, "is_polar": true, "nearest_neighbours_Å": {"Si–Te": 2.48, "Te–Te": 2.76, "Ba–Te": 3.43}, "neighbours": {"Ba": "8 Te at 3.43 to 3.76 Å and 1 Si at 3.75 Å", "Si": "4 Te (2 at 2.48, 1 at 2.50 and 1 at 2.65 Å) [SiTe₄ tetrahedron, angles 102 to 127°]", "Te1": "1 Si at 2.50 Å and 4 Ba (2 at 3.66 and 2 at 3.76 Å)", "Te2": "1 Te at 2.76 Å and 4 Ba (2 at 3.63 and 2 at 3.65 Å)", "Te3": "1 Si at 2.65 Å, 1 Te at 2.76 Å (Si–Te–Te 107°) and 2 Ba at 3.75 Å", "Te4": "1 Si at 2.48 Å and 3 Ba (1 at 3.43, 1 at 3.49 and 1 at 3.60 Å)"}, "lowest_mixture_of_other_formulas": [{"formula": "Ba2Si2Te5", "space_group": "Pna2_1", "share_of_atoms": 0.562, "formation_energy_eV_per_atom": -1.046, "structure_is_by_analogy": true}, {"formula": "BaTe3", "space_group": "P-42_1m", "share_of_atoms": 0.25, "formation_energy_eV_per_atom": -1.085, "structure_is_from": "the Materials Project"}, {"formula": "BaTe2", "space_group": "I4/mcm", "share_of_atoms": 0.188, "formation_energy_eV_per_atom": -1.433, "structure_is_from": "the Materials Project"}], "energy_above_that_mixture_meV_per_atom": 72}, "structure": {"cell": {"a": 9.238, "b": 11.226, "c": 6.722, "beta": 117.87}, "sites": [["Ba", "4b", 0, 0.2452, 0], ["Si", "2a", 0.4113, 0, 0.2884], ["Te", "2a", 0.2232, 0, 0.8744], ["Te", "2a", 0.7337, 0, 0.9772], ["Te", "2a", 0.7239, 0, 0.3816], ["Te", "4b", 0.3859, 0.1977, 0.4349]], "relaxed_in": "r²SCAN+rVV10", "before_relaxation": {"source": "a calculated one from the Alexandria database", "space_group": "Cm", "cell": {"a": 9.139, "b": 11.391, "c": 7.567, "beta": 127.14}, "sites": [["Ba", "4b", 0, 0.2479, 0], ["Si", "2a", 0.4827, 0, 0.3396], ["Te", "2a", 0.2244, 0, 0.9271], ["Te", "2a", 0.7282, 0, 0.9933], ["Te", "2a", 0.8018, 0, 0.4071], ["Te", "4b", 0.4722, 0.2002, 0.4759]]}}, "notes_on_the_results": {"notes": ["With a gap as narrow as this crystal's, r²SCAN+rVV10 can put the wrong valley lowest, as it does in Ge.", "The crystal's relaxation moved far from the starting structure.", "Through its 8 Te, Ba shares faces with 3 Ba and 1 Si, edges with 1 Ba and 1 Si, and corners with 8 Ba and 1 Si. Through its 4 Te, Si shares faces with 2 Ba, edges with 2 Ba, and corners with 2 Ba.", "The crystal lies 79 meV per atom above another structure of this formula, one built by analogy with a form of Ba₂SnTe₅, in space group Pnma. That structure has a formation energy of −1.136 eV per atom and 35.2 Å³ per atom, and is listed with 32 atoms in its primitive cell. On its own mesh of k-points, that structure's gap is 0.3 eV in r²SCAN+rVV10 (a full calculation, which looks between those k-points, may find it up to 1 eV narrower, or closed).", "No moments survive from a start with parallel spins.", "The band gap is indirect, from a point near k = (0.02, 0, 0.32) to a point near k = (0.58, 0, −0.49). The least direct gap lies at the zone-boundary point k = (0, 0, 0.5). Here k is in the reciprocal axes of the conventional cell.", "In r²SCAN+rVV10, a gap as narrow as this crystal's is often half the real one, or less."], "on_the_method": {"known_error": "On compounds with a large volume per atom in our tests, it missed measured formation enthalpies by 0.06 eV per atom and volumes by 1.7% on average. Its competing phases and elements may have used any of our builds. Put on one zero, their energies agreed within 0.13 meV per atom in nine of ten, but about one magnetic run in fifty ended in another state."}}, "run_times": {"relaxation_and_ground_state": ["The learned potential PET-MAD, first guess at the structure, which DFT may not use (8 atoms): 18 s on 4 vCPUs (AMD EPYC).", "r²SCAN+rVV10 single point, 2 runs (8 atoms, 36 k-points): 9 s and 24 s (spin-polarised) on 4 vCPUs (AMD EPYC).", "r²SCAN+rVV10 relaxation, 3 runs (8 atoms): from 9 s (60 k-points, 2 steps) to 24 s (60 k-points, 15 steps) on 16 vCPUs (AMD EPYC), summing to 46 s.", "r²SCAN+rVV10 single point with band energies (8 atoms, 80 k-points, bands at 126 k-points): 17 s on 16 vCPUs (AMD EPYC).", "r²SCAN+rVV10 single point with band energies, 2 runs (8 atoms, 80 k-points): 18 s (bands at 10 k-points) and 22 s (bands at 31 k-points) on 4 vCPUs (AMD EPYC).", "r²SCAN+rVV10+SOC single point with band energies (8 atoms, 36 k-points, bands at 12 k-points): 14 s on 16 vCPUs (AMD EPYC).", "Together these used 27 vCPU-minutes."]}}